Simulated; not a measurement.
{"formula": "Zn6Ga12Al", "space_group": "R-3", "property": "optical response and colour of a metal", "method": {"name": "r²SCAN", "program": "dft", "known_error": "In our tests on 21 metals, its reflectance near 633 nm missed the measured one by 4 percentage points in the median, but by 19 to 28 in copper, TiN and AuAl₂, and in an earlier test by 38 in VN."}, "notes": ["The spectrum is that of independent particles, without local fields or spin–orbit coupling. The free electrons' damping isn't calculated, but taken as 0.1 eV. The transitions between bands are smeared by 0.1 eV, and their lifetimes, which would smooth peaks and dips, are left out.", "A reflectance is a flat surface's at normal incidence, and the colour is that of its mirror reflection in daylight. They and ε are means over polarisations. The film is free-standing and has that mean ε, and the sunlight is AM1.5G. The sphere is far smaller than the wavelength, and a value for a range is a mean over photon energy.", "The lowest plasmon is taken as the first energy at which ε₁ rises through zero with an ε₂ under 2, or under 5 if that zero is sharp. The strongest peak of energy loss can lie far higher. Over 8 eV ε₁ often grazes zero, so the plasmon can be many eV wide, and another zero could have counted. Its energy hasn't been tested against measurement."], "values": {"unscreened_plasma_energy_of_free_electrons_eV": 6.02, "polarisation_of_plasmon_and_onset": "none, as they are those of the mean ε", "lowest_plasmon_eV": 13.58, "interband_onset_eV": null, "reflectance_percent": {"450 nm": 80, "550 nm": 84, "633 nm": 84, "650 nm": 84}, "permittivity_at_633_nm": {"ε1": -39, "ε2": 27}, "interband_ε2": {"0.5 eV": 242, "0.75 eV": 141, "1 eV": 97, "1.25 eV": 71, "1.5 eV": 50, "2 eV": 25, "3 eV": 11, "5 eV": 2.6}, "plasmonic_quality_−ε1/ε2_at_633_nm": 1.5, "colour_CIELAB": {"L*": 93, "a*": -1, "b*": 2, "C*": 2}, "sunlight_absorbed_by_an_opaque_piece_percent": 16, "daylight_through_a_10_nm_film_percent": 12, "width_of_hyperbolic_range_eV": 0.0, "absorption_of_a_small_sphere_in_water_um2_per_um3": {"400 to 700 nm": 6.0, "700 to 1350 nm": 1.3}, "mean_interband_ε2_from_800_to_2500_nm": 109}, "structure": {"cell": {"a": 10.77, "c": 10}, "sites": [["Zn", "18f", 0.0311, 0.1547, 0.6964], ["Ga", "18f", 0.059, 0.2638, 0.4364], ["Ga", "18f", 0.0699, 0.4666, 0.5998], ["Al", "3a", 0, 0, 0]], "relaxed_in": "r²SCAN", "starting_structure": "a calculated one from the Alexandria database"}, "ground_state": {"method": "r²SCAN", "program": "dft", "energy_above_hull_meV_per_atom": 81, "magnetic_order": "none"}, "notes_on_the_results": {"notes": ["With the transitions between bands, the lowest plasmon lies at 13.58 eV, where the mean ε₁ rises through zero and ε₂, with the free electrons' part, is 0.27.", "The mean ε₂ of the transitions between bands is already over 1 at 0.3 eV, the lowest energy that is looked at, so no onset is given. A clear window, in which it stays under 1 just above the plasmon, is looked for only where the plasmon lies under 5 eV.", "The absorption of a small sphere of it in water has no strong, clear peak between 0.5 and 5 eV, but rises to 56 μm² per μm³ by 5 eV. The sphere's plasmon needs ε₁ near −3.5 and a small ε₂."]}, "run_times": {"this_property": ["r²SCAN single point with independent-particle optics (19 atoms, 176 k-points, 217 bands, k·p interpolation between the k-points): 86 s on 16 vCPUs (AMD EPYC)."]}}